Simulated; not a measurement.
{"formula": "Ni2InS3", "space_group": "P-3m1", "property": "plasma frequency and Fermi velocity", "method": {"name": "r²SCAN", "program": "The DFT code and BoltzTraP2 26.3.1", "known_error": "In our tests on 28 metals, its plasma frequencies missed the measured ones by 13% in the median and were mostly too high, most of all in the magnets Fe and FeSn, at 1.7 and 2.6 times the measured."}, "notes": ["BoltzTraP2 interpolated the bands from 1071 irreducible k-points. The sums over the Fermi surface are at 300 K, without spin–orbit coupling, averaged over magnetic domains. The plasma frequency is Drude's, unscreened. All electrons are taken to have one mean free path λ, which isn't calculated. Correlations that make electrons heavier are left out.", "These are the figures of the magnetic order that is given, and can change much with that order.", "The remaining notes are on the crystal's structure and ground state.", "Without a U, r²SCAN can turn an insulating sulfide or selenide with moments into a metal, as r²SCAN did GaV₄S₈ in our tests, though most such metals had no gap in HSE06 either.", "r²SCAN can give a metal moments that are too large, or that the real one lacks, and can choose the wrong order."], "caution": "The crystal's structure or ground state is in some doubt; see the notes after the results.", "structure": {"cell": {"a": 6.809, "c": 5.052}, "sites": [["Ni", "1a", 0, 0, 0], ["Ni", "3e", 0.5, 0, 0], ["In", "2d", "1/3", "2/3", 0.3822], ["S", "6i", 0.1757, 0.8243, 0.7745]], "relaxed_in": "r²SCAN", "starting_structure": "a calculated one from the Alexandria database"}, "values": {"plasma_frequency_eV": 1.62, "rms_fermi_velocity_1e5_m_per_s": 2.79, "resistivity_times_mean_free_path_1e-16_ohm_m2": 57.0, "lowest_plasma_frequency_eV": 1.56, "highest_plasma_frequency_eV": 1.72, "resistivity_times_mean_free_path_along_best_axis_1e-16_ohm_m2": 55.5, "resistivity_times_mean_free_path_along_worst_axis_1e-16_ohm_m2": 57.8}, "ground_state": {"method": "r²SCAN", "program": "dft", "energy_above_hull_meV_per_atom": 81, "magnetic_order": "antiferromagnetic"}, "notes_on_the_results": {"notes": ["The plasma frequency is 1.56 eV in the ab plane and 1.72 along c, with a root mean square of 1.62. On their own k-mesh, these sums have 0.22 states per eV and atom at the Fermi level.", "The resistivity times λ is 57.8 × 10⁻¹⁶ Ω m² in the ab plane and 55.5 along c, with a harmonic mean of 57.0.", "The remaining notes are on the crystal's structure and ground state.", "A non-collinear magnetic order, of which none was calculated, is likely to be lower.", "In its magnetic order, a distortion strains the crystal by up to 0.2%, which is averaged out in the structure that is given."]}, "run_times": {"this_property": ["r²SCAN single point with band energies, 11 runs (24 atoms, 288 k-points, spin-polarised): from 82 s (bands at 268 k-points) to 3.7 min (bands at 320 k-points) on 16 vCPUs, summing to 28 min.", "BoltzTraP2, band interpolation and Boltzmann transport, 4 runs (24 atoms, 14 bands): from 4 s (57 irreducible k-points) to 6 s (1,071 irreducible k-points) on 4 vCPUs (Intel Xeon), summing to 18 s.", "Together these used 7.5 vCPU-hours."]}}